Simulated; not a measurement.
{"formula": "BaRh2As2", "space_group": "I4/mmm", "property": "electric field gradients and quadrupole couplings", "method": {"name": "r²SCAN", "program": "dft", "known_error": "In our tests on 74 crystals, 83 quadrupole couplings of various elements lay typically 10% from the measured ones, and within 25% four times in five, though small ones can be far off."}, "notes": ["The gradients are for atoms at rest. Vzz is the tensor's principal value of largest size. A coupling is the size of eQVzz/h, for the isotope's tabulated quadrupole moment Q (Stone, IAEA, INDC(NDS)-0833, 2021)."], "caution": "Some of these results are doubtful; see the notes after them.", "values": {"sites": {"Ba": {"Vzz_1e21_V_per_m2": -8.08, "asymmetry": 0.0, "isotope": "137Ba", "quadrupole_coupling_size_MHz": 46.1, "highest_NQR_line_MHz": 23.0}, "Rh": {"Vzz_1e21_V_per_m2": 0.19, "asymmetry": 0.0}, "As": {"Vzz_1e21_V_per_m2": -4.39, "asymmetry": 0.0, "Vzz_axis": "along c", "isotope": "75As", "quadrupole_coupling_size_MHz": 33.0, "highest_NQR_line_MHz": 16.5}}}, "structure": {"cell": {"a": 4.053, "c": 13.035}, "sites": [["Ba", "2a", 0, 0, 0], ["Rh", "4d", 0, 0.5, 0.25], ["As", "4e", 0, 0, 0.355]], "relaxed_in": "r²SCAN", "starting_structure": "a calculated one from the Materials Project"}, "ground_state": {"method": "r²SCAN", "program": "dft", "energy_above_hull_meV_per_atom": 0, "magnetic_order": "none"}, "notes_on_the_results": {"notes": ["By Löwdin's projections, As's p orbital along the axis of Vzz holds 1.22 electrons, and the two across it 1.17 each on average. These counts move charge from anions to cations, so they compare only between sites with like neighbours, and to about 0.03 electron. So small an imbalance says little about the gradient.", "At Ba and Rh, a coarser mesh of k-points may change the gradient by up to a quarter, or by 0.04 × 10²¹ V/m² where it is small."]}, "run_times": {"this_property": ["r²SCAN single point with electric field gradients, 2 runs (5 atoms): 20 s (1,728 k-points) and 35 s (4,000 k-points) on 4 vCPUs (Intel Xeon).", "r²SCAN single point (5 atoms, 800 k-points): 16 s on 4 vCPUs (AMD EPYC).", "Together these used 4.7 vCPU-minutes."]}}